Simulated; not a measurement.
{"formula": "C12H12Na2O14Rb2", "space_group": "P-1", "property": "large polarons", "method": {"name": "r²SCAN+rVV10, by Fröhlich's model and Feynman's solution of it, from the band masses, the Born charges and the vibrations at Γ, with the response to a field in r²SCAN", "program": "dft", "known_error": "In our tests on six simple semiconductors and halides, the electrons' coupling lay within 20% of the value that follows from measurements in five (listed by Devreese, arXiv:cond-mat/0004497) and was half of it in CuCl (whose measured phonon we took from memory), and holes, edges of d or f bands and compounds of Pb, Bi or Po weren't tested."}, "notes": ["The remaining notes are on the crystal's structure and ground state.", "The gap in r²SCAN+rVV10 is typically 20 to 30% too narrow, by our tests."], "caution": "Some of these results are doubtful; see the notes after them.", "values": {"electron_frohlich_coupling": null, "electron_polaron_binding_meV": null, "electron_polaron_mass_m_e": null, "hole_frohlich_coupling": null, "hole_polaron_binding_meV": null, "hole_polaron_mass_m_e": null, "mean_longitudinal_polar_phonon_meV": null}, "structure": {"cell": {"a": 5.831, "b": 8.362, "c": 10.181, "alpha": 71.95, "beta": 78.24, "gamma": 73.01}, "sites": [["Rb", "2i", 0.2075, 0.2128, 0.7092], ["Na", "2i", 0.2633, 0.8791, 0.5614], ["H", "1a", 0, 0, 0], ["H", "1h", 0.5, 0.5, 0.5], ["H", "2i", 0.0892, 0.604, 0.6677], ["H", "2i", 0.1992, 0.3823, 0.0041], ["H", "2i", 0.4148, 0.643, 0.8211], ["H", "2i", 0.4297, 0.204, 0.0723], ["H", "2i", 0.3734, 0.5481, 0.1003], ["C", "2i", 0.087, 0.1501, 0.1082], ["C", "2i", 0.2142, 0.3404, 0.2222], ["C", "2i", 0.2456, 0.1871, 0.354], ["C", "2i", 0.2417, 0.2725, 0.0954], ["C", "2i", 0.4056, 0.5251, 0.3087], ["C", "2i", 0.4068, 0.4434, 0.1952], ["O", "2i", -0.0195, 0.4526, 0.24], ["O", "2i", 0.0539, 0.8921, 0.7862], ["O", "2i", 0.079, 0.1931, 0.4548], ["O", "2i", 0.119, 0.0966, -0.0016], ["O", "2i", 0.3307, 0.6824, 0.2938], ["O", "2i", 0.4326, 0.0665, 0.3533], ["O", "2i", 0.496, 0.4176, 0.4209]], "relaxed_in": "r²SCAN+rVV10", "starting_structure": "a measured one from the Crystallography Open Database"}, "ground_state": {"method": "r²SCAN+rVV10", "program": "dft", "energy_above_hull_meV_per_atom": 122, "magnetic_order": "none"}, "notes_on_the_results": {"notes": ["A vibration at Γ is imaginary, at 465i cm⁻¹, so the crystal would distort. That vibration's kinetic energy is 81% H and 13% C. The model can't be solved with that vibration. ε∞, which doesn't depend on the vibrations, is 2.35."]}, "run_times": {"this_property": ["r²SCAN+rVV10 finite-difference Γ-point phonons with their ground state (42 atoms, 24 k-points): 18 min on 16 vCPUs (Intel Xeon).", "r²SCAN DFPT permittivity and Born charges with their ground state (42 atoms, 24 k-points, further k-points of its own for the field's response): 26 s on 16 vCPUs (Intel Xeon).", "r²SCAN+rVV10 single point with band energies, 7 runs (42 atoms, 24 k-points): from 11 s (bands at 15 k-points) to 1.7 min (bands at 189 k-points) on 16 vCPUs (Intel Xeon), summing to 3.6 min.", "Together these used 5.8 vCPU-hours."]}}